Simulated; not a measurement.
{"material": "amorphous Hf₆₅Zr₃₅ oxynitride with 39% N", "nominal_atomic_percent": {"Hf": 24.31, "N": 24.41, "O": 38.18, "Zr": 13.09}, "how_its_cells_were_made": "The learned potential PET-MAD-S 1.6 cooled 6 melts of about 98 atoms (starting temperature 4400 to 4500 K) at 98 to 290 K/ps, with its pressure corrected to DFT's, to 45% of their starting temperature, and then to 300 K in a few ps. VASP, in r²SCAN+rVV10 without spin, then relaxed each glass's atoms and volume at 0 K. Springs kept the hot anions from pairing. So fast a quench leaves more disorder than a real glass has, and the composition may really crystallise or unmix.", "cell": "Number 6 of 6. One cell's values scatter about the glass's.", "atoms_in_the_cell": {"Hf": 24, "N": 24, "O": 38, "Zr": 13}, "structure": {"method": "A learned potential's quench, last relaxed in r²SCAN+rVV10 by our DFT code.", "cubic_cell_side_angstrom": 10.91, "positions_angstrom": {"Hf": [[10.22, 10.33, 7.66], [6.39, 6.49, 10.85], [0.17, 2.24, 10.03], [6.55, 0.22, 1.27], [6.13, 3.12, 7.33], [9.11, 5.39, 1.65], [9.79, 5.13, 4.75], [1.47, 4.21, 6.78], [1.21, 10.11, 0.09], [0.26, 10.18, 4.78], [6.5, 3.43, 2.54], [3.7, 0.56, 2.9], [1.45, 4.59, 1.71], [3.37, 7.62, 10.85], [3.47, 4.31, 10.02], [7.5, 0.18, 9.22], [8.74, 1.91, 4.27], [3.74, 0.67, 9.97], [2.99, 0.58, 6.12], [4.15, 6.1, 7.66], [4.08, 6.26, 2.6], [8.66, 8.05, 4.53], [5.48, 8.83, 3.78], [9.51, 2.48, 7.26]], "N": [[6.18, 10.54, 7.62], [6.96, 9.26, 5.3], [5.03, 7.45, 1.3], [4.52, 6.3, 9.72], [1.46, 3.77, 10.72], [0.61, 5.69, 5.7], [6.99, 4.79, 1.08], [2.93, 7.65, 7.06], [0.3, 9.35, 9.22], [8.38, 6.36, 5.77], [8.12, 10.3, 0.26], [0.04, 3.53, 8.25], [8.53, 9.45, 8.39], [2.2, 2.52, 5.76], [7.8, 0.65, 2.96], [1.33, 10.28, 6.58], [4.37, 7.29, 4.38], [6.05, 6.65, 7.02], [9.49, 1.13, 8.81], [3.33, 5.1, 5.84], [0.11, 5.99, 0.91], [9.71, 6.56, 3.28], [4.37, 10.51, 4.76], [8.23, 3.8, 3.51]], "O": [[10.31, 3.17, 5.36], [4.99, 2.04, 3.2], [8.38, 7.01, 0.63], [7.26, 7.56, 9.27], [4.21, 2.53, 10.34], [9.88, 9.27, 3.29], [10.84, 0.78, 0.71], [4.65, 4.06, 8.17], [7.0, 4.98, 9.37], [8.14, 3.98, 7.34], [3.48, 0.05, 7.98], [9.72, 6.54, 8.99], [6.97, 7.37, 3.55], [3.12, 9.45, 10.01], [2.03, 6.26, 2.99], [10.47, 9.03, 0.88], [1.73, 7.04, 9.82], [10.02, 0.8, 6.03], [1.95, 0.51, 4.01], [5.98, 4.08, 5.56], [2.58, 3.27, 3.12], [9.85, 9.07, 5.92], [2.02, 8.54, 1.3], [2.29, 4.99, 8.46], [1.26, 8.5, 4.16], [6.91, 2.15, 8.94], [10.88, 3.92, 2.92], [9.49, 3.66, 0.05], [4.79, 1.92, 6.27], [5.1, 10.14, 2.23], [3.31, 5.26, 0.95], [10.44, 0.98, 3.47], [7.57, 1.81, 5.94], [2.93, 0.37, 1.02], [5.15, 4.77, 3.37], [5.65, 0.07, 10.35], [1.64, 0.91, 9.7], [6.73, 2.18, 0.9]], "Zr": [[6.22, 6.04, 5.05], [6.87, 8.7, 7.36], [0.98, 2.44, 4.05], [9.24, 8.37, 10.1], [7.59, 3.43, 10.46], [8.05, 5.95, 7.89], [0.49, 5.5, 9.71], [4.01, 3.48, 4.87], [2.18, 9.18, 8.12], [9.49, 10.71, 1.86], [6.17, 0.27, 5.71], [0.42, 7.68, 2.36], [2.27, 6.97, 5.23]]}}, "density": {"method": "The volume that VASP's r²SCAN+rVV10 gave after the learned potential's quench.", "known_error": "It was 4% from the measured density (root mean square) in 45 oxide glasses and dense films.", "g_per_cm3": 8.2}, "thermal_conductivity": {"method": "Calculated by the harmonic theory of Allen and Feldman, in r²SCAN+rVV10 without spin, by our plane-wave PAW DFT code. That relaxed the cell's atoms again at its volume, to 0.003 eV/Å, and found its force constants by perturbation theory, at 500 eV and Γ. They were interpolated to 4×4×4 wavevectors, with the long-ranged forces of the Born charges. A mode's diffusivity sums its couplings to the others by the heat flux, and we gave that sum's delta function a Gaussian's standard deviation of 1.1 meV, which is four spacings of the lower half of the modes. The modes have Bose–Einstein statistics, and the structure is frozen at every temperature. Anharmonicity, the long free paths of sound waves, any electrons' heat and a film's interfaces are left out.", "known_error": "It usually reads low, and it failed its check on films. For about 55 bulk oxide glasses at room temperature, it gave a median 0.8 of the measured value, and 0.65 to 1.1 for eight in ten. About a quarter of those were measured as diffusivities, which we multiplied by our own heat capacities. For 19 oxide and nitride films the median was 0.8 too, but that range was 0.5 to 1.6, and it predicted the changes between one laboratory's films no better than assuming none. In–Zn and In–Ga–Zn oxides read 0.45 to 0.75, and no oxide of Hf or Zr could be checked. Other temperatures are nearly unchecked, and the cold values can be much lower still, as Si₃N₄'s was at 100 K.", "at_300_k_w_per_m_k": 0.839, "along_x_y_and_z_at_300_k_w_per_m_k": [0.825, 0.828, 0.864], "by_temperature_w_per_m_k": {"100 K": 0.418, "150 K": 0.573, "200 K": 0.69, "250 K": 0.777, "300 K": 0.839, "400 K": 0.918, "500 K": 0.962, "600 K": 0.989}}, "dielectric_response": {"method": "Perturbation theory in r²SCAN+rVV10 by our DFT code, on a shifted 2×2×2 mesh, with the ions' part from the harmonic modes at Γ. One soft mode can dominate that part in a cell.", "known_error": "These weren't themselves checked against measurements. In 356 oxide cells both constants were a median 2% above those of a method in VASP, whose static constant erred by about 25% against measured oxides. That one was 1.6 to 1.8 times too high for five of nine films with much La or Zr, and only 0.4 to 0.6 of the four highest measured constants, those of Nb₂O₅, SrTa₂O₆, LaLuO₃ and a bismuth borate.", "electronic_dielectric_constant": 5.65, "static_dielectric_constant": 22.7, "mean_born_charges_e": {"Hf": 4.88, "N": -3.26, "O": -2.7, "Zr": 4.9}}, "notes_on_the_results": {"remarks": ["2 of the 6 melts showed Bragg peaks at first, and ended amorphous only when cooled again, faster."]}, "run_times": ["r²SCAN+rVV10 relaxation, perturbation theory with a field and Allen–Feldman sums in our DFT code (99 atoms): 777 s on 16 vCPUs (AMD EPYC)."]}